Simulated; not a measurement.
{"series": "on bare TiN(100): HfL₄ dissociates at its bond to L", "what_changes": "the ligand L", "about": "These values are gathered from the members' own records, and the series may have further members that aren't given here. A pair of members is compared in the methods that have both. The methods disagree on it if two put it in opposite orders, each by more than any stated margin, and it's otherwise too close to tell if one is within that margin. Signs are counted likewise. A percentage is null where the mean size is within the margin. Agreement between methods doesn't show that they're right.", "quantities": [{"quantity": "the barrier from the lowest earlier minimum on the surface to the saddle, in eV", "methods_and_checks": ["Plane-wave PAW DFT on slabs in the DFT code, with no zero-point terms. A learned potential proposed the structures, r²SCAN+rVV10 converged them, and any other method is a single point on those. This sort of step missed our check against measurements. Against 10 barriers from the gas to the dissociation of H₂, CH₄ and NH₃ on elemental metals, derived from experiments, r²SCAN+rVV10 was off by 0.34 eV on average (55% of their mean size), and too low in 9. Of 24 differences over 0.3 eV between those cases, r²SCAN+rVV10 had the right sign in 24, and was off by 0.26 eV (35%) on average. Most of the references are for a rigid face, where ours relaxes. That of H₂ on Ru is on the way in from the gas, where ours is a later saddle. No precursor was checked. RPBE has no dispersion term, so can put a state that dispersion binds, as it does a large adsorbed molecule, far too high. The methods' agreement is therefore also counted without it."], "members": [{"member": "Cl", "note": "Its own record lists a doubt. The program warned of one of its states in rev-vdW-DF2 and RPBE.", "r²SCAN+rVV10": 1.63, "rev-vdW-DF2": 1.52, "RPBE": 1.42}, {"member": "NEtMe", "note": "Its own record lists a doubt. The program warned of one of its states in RPBE.", "r²SCAN+rVV10": 1.04, "rev-vdW-DF2": 0.98, "RPBE": 1.07}, {"member": "NMe₂", "note": "Its own record lists a doubt. The program warned of one of its states in rev-vdW-DF2 and RPBE.", "r²SCAN+rVV10": 1.22, "rev-vdW-DF2": 1.17, "RPBE": 1.29}], "agreement": {"margin": 0.03, "all methods but RPBE": {"on_each_member's_sign": {"agree": 3, "disagree": 0}, "on_each_pair's_order": {"agree": 3, "disagree": 0}}, "all methods": {"on_each_member's_sign": {"agree": 3, "disagree": 0}, "on_each_pair's_order": {"agree": 3, "disagree": 0}}, "rev-vdW-DF2 against r²SCAN+rVV10": {"on_each_member's_sign": {"agree": 3, "disagree": 0}, "on_each_pair's_order": {"agree": 3, "disagree": 0}, "mean_difference": -0.0733, "mean_absolute_difference_as_percent_of_the_mean_size": 5.7, "mean_absolute_difference_in_changes_between_members_as_percent_of_their_mean_size": 10.2}, "RPBE against r²SCAN+rVV10": {"on_each_member's_sign": {"agree": 3, "disagree": 0}, "on_each_pair's_order": {"agree": 3, "disagree": 0}, "mean_difference": -0.0367, "mean_absolute_difference_as_percent_of_the_mean_size": 8.0, "mean_absolute_difference_in_changes_between_members_as_percent_of_their_mean_size": 47.5}}}, {"quantity": "the largest rise on the whole way from the reactants to the products, any desorption included, in eV", "methods_and_checks": ["Plane-wave PAW DFT on slabs in the DFT code, with no zero-point terms. A learned potential proposed the structures, r²SCAN+rVV10 converged them, and any other method is a single point on those. This sort of step missed our check against measurements. Against 10 barriers from the gas to the dissociation of H₂, CH₄ and NH₃ on elemental metals, derived from experiments, r²SCAN+rVV10 was off by 0.34 eV on average (55% of their mean size), and too low in 9. Of 24 differences over 0.3 eV between those cases, r²SCAN+rVV10 had the right sign in 24, and was off by 0.26 eV (35%) on average. Most of the references are for a rigid face, where ours relaxes. That of H₂ on Ru is on the way in from the gas, where ours is a later saddle. No precursor was checked. RPBE has no dispersion term, so can put a state that dispersion binds, as it does a large adsorbed molecule, far too high. The methods' agreement is therefore also counted without it."], "members": [{"member": "Cl", "note": "Its own record lists a doubt. The program warned of one of its states in rev-vdW-DF2 and RPBE.", "r²SCAN+rVV10": 1.63, "rev-vdW-DF2": 1.52, "RPBE": 1.42}, {"member": "NEtMe", "note": "Its own record lists a doubt. The program warned of one of its states in RPBE.", "r²SCAN+rVV10": 1.04, "rev-vdW-DF2": 0.98, "RPBE": 2.39}, {"member": "NMe₂", "note": "Its own record lists a doubt. The program warned of one of its states in rev-vdW-DF2 and RPBE.", "r²SCAN+rVV10": 1.22, "rev-vdW-DF2": 1.17, "RPBE": 1.97}], "agreement": {"margin": 0.03, "all methods but RPBE": {"on_each_member's_sign": {"agree": 3, "disagree": 0}, "on_each_pair's_order": {"agree": 3, "disagree": 0}}, "all methods": {"on_each_member's_sign": {"agree": 3, "disagree": 0}, "on_each_pair's_order": {"agree": 0, "disagree": 3}}, "rev-vdW-DF2 against r²SCAN+rVV10": {"on_each_member's_sign": {"agree": 3, "disagree": 0}, "on_each_pair's_order": {"agree": 3, "disagree": 0}, "mean_difference": -0.0733, "mean_absolute_difference_as_percent_of_the_mean_size": 5.7, "mean_absolute_difference_in_changes_between_members_as_percent_of_their_mean_size": 10.2}, "RPBE against r²SCAN+rVV10": {"on_each_member's_sign": {"agree": 3, "disagree": 0}, "on_each_pair's_order": {"agree": 0, "disagree": 3}, "mean_difference": 0.63, "mean_absolute_difference_as_percent_of_the_mean_size": 59.4, "mean_absolute_difference_in_changes_between_members_as_percent_of_their_mean_size": 264.4}}}, {"quantity": "the saddle's energy from the gas, in eV", "methods_and_checks": ["Plane-wave PAW DFT on slabs in the DFT code, with no zero-point terms. A learned potential proposed the structures, r²SCAN+rVV10 converged them, and any other method is a single point on those. This sort of step missed our check against measurements. Against 10 barriers from the gas to the dissociation of H₂, CH₄ and NH₃ on elemental metals, derived from experiments, r²SCAN+rVV10 was off by 0.34 eV on average (55% of their mean size), and too low in 9. Of 24 differences over 0.3 eV between those cases, r²SCAN+rVV10 had the right sign in 24, and was off by 0.26 eV (35%) on average. Most of the references are for a rigid face, where ours relaxes. That of H₂ on Ru is on the way in from the gas, where ours is a later saddle. No precursor was checked. RPBE has no dispersion term, so can put a state that dispersion binds, as it does a large adsorbed molecule, far too high. The methods' agreement is therefore also counted without it."], "members": [{"member": "Cl", "note": "Its own record lists a doubt. The program warned of one of its states in rev-vdW-DF2 and RPBE.", "r²SCAN+rVV10": -2.05, "rev-vdW-DF2": -1.68, "RPBE": 0.06}, {"member": "NEtMe", "note": "Its own record lists a doubt.", "r²SCAN+rVV10": -1.79, "rev-vdW-DF2": -1.32, "RPBE": 2.39}, {"member": "NMe₂", "note": "Its own record lists a doubt. The program warned of one of its states in rev-vdW-DF2 and RPBE.", "r²SCAN+rVV10": -1.81, "rev-vdW-DF2": -1.35, "RPBE": 1.97}], "agreement": {"margin": 0.03, "all methods but RPBE": {"on_each_member's_sign": {"agree": 3, "disagree": 0}, "on_each_pair's_order": {"agree": 2, "disagree": 0, "too_close_to_tell": 1}}, "all methods": {"on_each_member's_sign": {"agree": 0, "disagree": 3}, "on_each_pair's_order": {"agree": 2, "disagree": 0, "too_close_to_tell": 1}}, "rev-vdW-DF2 against r²SCAN+rVV10": {"on_each_member's_sign": {"agree": 3, "disagree": 0}, "on_each_pair's_order": {"agree": 2, "disagree": 0, "too_close_to_tell": 1}, "mean_difference": 0.433, "mean_absolute_difference_as_percent_of_the_mean_size": 23.0, "mean_absolute_difference_in_changes_between_members_as_percent_of_their_mean_size": 38.5}, "RPBE against r²SCAN+rVV10": {"on_each_member's_sign": {"agree": 0, "disagree": 3}, "on_each_pair's_order": {"agree": 2, "disagree": 0, "too_close_to_tell": 1}, "mean_difference": 3.36, "mean_absolute_difference_as_percent_of_the_mean_size": 178.2, "mean_absolute_difference_in_changes_between_members_as_percent_of_their_mean_size": 796.2}}}, {"quantity": "the adsorption energy, in eV", "methods_and_checks": ["Plane-wave PAW DFT on slabs in the DFT code, with no zero-point terms. A learned potential proposed the structures, r²SCAN+rVV10 converged them, and any other method is a single point on those. This sort of step missed our check against measurements. Against 10 barriers from the gas to the dissociation of H₂, CH₄ and NH₃ on elemental metals, derived from experiments, r²SCAN+rVV10 was off by 0.34 eV on average (55% of their mean size), and too low in 9. Of 24 differences over 0.3 eV between those cases, r²SCAN+rVV10 had the right sign in 24, and was off by 0.26 eV (35%) on average. Most of the references are for a rigid face, where ours relaxes. That of H₂ on Ru is on the way in from the gas, where ours is a later saddle. No precursor was checked. RPBE has no dispersion term, so can put a state that dispersion binds, as it does a large adsorbed molecule, far too high. The methods' agreement is therefore also counted without it."], "members": [{"member": "Cl", "note": "Its own record lists a doubt. The program warned of one of its states in RPBE.", "r²SCAN+rVV10": -3.68, "rev-vdW-DF2": -3.2, "RPBE": -1.36}, {"member": "NEtMe", "note": "Its own record lists a doubt. The program warned of one of its states in RPBE.", "r²SCAN+rVV10": -2.83, "rev-vdW-DF2": -2.3, "RPBE": 1.32}, {"member": "NMe₂", "note": "Its own record lists a doubt. The program warned of one of its states in rev-vdW-DF2 and RPBE.", "r²SCAN+rVV10": -3.03, "rev-vdW-DF2": -2.52, "RPBE": 0.68}], "agreement": {"margin": 0.03, "all methods but RPBE": {"on_each_member's_sign": {"agree": 3, "disagree": 0}, "on_each_pair's_order": {"agree": 3, "disagree": 0}}, "all methods": {"on_each_member's_sign": {"agree": 1, "disagree": 2}, "on_each_pair's_order": {"agree": 3, "disagree": 0}}, "rev-vdW-DF2 against r²SCAN+rVV10": {"on_each_member's_sign": {"agree": 3, "disagree": 0}, "on_each_pair's_order": {"agree": 3, "disagree": 0}, "mean_difference": 0.507, "mean_absolute_difference_as_percent_of_the_mean_size": 15.9, "mean_absolute_difference_in_changes_between_members_as_percent_of_their_mean_size": 5.9}, "RPBE against r²SCAN+rVV10": {"on_each_member's_sign": {"agree": 1, "disagree": 2}, "on_each_pair's_order": {"agree": 3, "disagree": 0}, "mean_difference": 3.39, "mean_absolute_difference_as_percent_of_the_mean_size": 106.7, "mean_absolute_difference_in_changes_between_members_as_percent_of_their_mean_size": 215.3}}}, {"quantity": "the reaction energy, in eV", "methods_and_checks": ["Plane-wave PAW DFT on slabs in the DFT code, with no zero-point terms. A learned potential proposed the structures, r²SCAN+rVV10 converged them, and any other method is a single point on those. This sort of step missed our check against measurements. Against 10 barriers from the gas to the dissociation of H₂, CH₄ and NH₃ on elemental metals, derived from experiments, r²SCAN+rVV10 was off by 0.34 eV on average (55% of their mean size), and too low in 9. Of 24 differences over 0.3 eV between those cases, r²SCAN+rVV10 had the right sign in 24, and was off by 0.26 eV (35%) on average. Most of the references are for a rigid face, where ours relaxes. That of H₂ on Ru is on the way in from the gas, where ours is a later saddle. No precursor was checked. RPBE has no dispersion term, so can put a state that dispersion binds, as it does a large adsorbed molecule, far too high. The methods' agreement is therefore also counted without it."], "members": [{"member": "Cl", "note": "Its own record lists a doubt. The program warned of one of its states in rev-vdW-DF2 and RPBE.", "r²SCAN+rVV10": -2.15, "rev-vdW-DF2": -1.76, "RPBE": -0.08}, {"member": "NEtMe", "note": "Its own record lists a doubt.", "r²SCAN+rVV10": -2.64, "rev-vdW-DF2": -2.14, "RPBE": 1.43}, {"member": "NMe₂", "note": "Its own record lists a doubt. The program warned of one of its states in rev-vdW-DF2 and RPBE.", "r²SCAN+rVV10": -2.55, "rev-vdW-DF2": -2.09, "RPBE": 0.99}], "agreement": {"margin": 0.03, "all methods but RPBE": {"on_each_member's_sign": {"agree": 3, "disagree": 0}, "on_each_pair's_order": {"agree": 3, "disagree": 0}}, "all methods": {"on_each_member's_sign": {"agree": 1, "disagree": 2}, "on_each_pair's_order": {"agree": 0, "disagree": 3}}, "rev-vdW-DF2 against r²SCAN+rVV10": {"on_each_member's_sign": {"agree": 3, "disagree": 0}, "on_each_pair's_order": {"agree": 3, "disagree": 0}, "mean_difference": 0.45, "mean_absolute_difference_as_percent_of_the_mean_size": 18.4, "mean_absolute_difference_in_changes_between_members_as_percent_of_their_mean_size": 22.4}, "RPBE against r²SCAN+rVV10": {"on_each_member's_sign": {"agree": 1, "disagree": 2}, "on_each_pair's_order": {"agree": 0, "disagree": 3}, "mean_difference": 3.23, "mean_absolute_difference_as_percent_of_the_mean_size": 131.9, "mean_absolute_difference_in_changes_between_members_as_percent_of_their_mean_size": 408.2}}}]}